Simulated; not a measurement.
{"formula": "Sr2MgWO6", "space_group": "I4/m", "property": "point defect", "of": {"defect": "W on Mg's site"}, "method": {"name": "HSE06 supercell at one k-point, with the atoms held where r²SCAN left them after a search in PBEsol, and corrected for its size", "program": "VASP 6.6.1, with our DFT code for the band gap and the permittivities, and pydefect 0.10.1 for the correction", "known_error": "This sort of defect wasn't checked systematically, but donors' levels deeper than 0.1 eV were 0.3 eV from measured ones on average, and anion vacancies' 0.5 eV."}, "notes": ["Charges from +4 to −2 were calculated, in a supercell of 60 atoms whose images lie 9.7 Å apart. There, at one mean-value k-point, away from Γ, VASP relaxed 24 defect structures with PBEsol, and then, with r²SCAN, the best at each charge that the defect held. A relaxation stops, often at its first step in the second functional, once it is predicted to gain under 4 meV more in the first or 8 meV in the second, and that gain is counted. One that runs out of steps may have up to 50 meV left. The size correction (after Kumagai and Oba) uses a static permittivity of 19 to 22 by axis.", "Each charge's spin was chosen at a k-point that splits degenerate levels, and in PBEsol unless another came close there, so a higher one may be the true one. Only the nearest neighbours are listed, so longer bonds may be left out.", "The remaining notes are on the crystal's structure and ground state.", "In a wide-gap oxide of Ti, V, Nb, Ta, Mo or W, the gap in r²SCAN is typically 0 to 15% below the measured edge of absorption, by our tests."], "caution": "Some of these results are doubtful; see the notes after them.", "structure": {"cell": {"a": 5.57, "c": 7.971}, "sites": [["Sr", "4d", 0, 0.5, 0.25], ["Mg", "2a", 0, 0, 0], ["W", "2b", 0, 0, 0.5], ["O", "4e", 0, 0, 0.259], ["O", "8h", 0.2238, 0.2946, 0]], "relaxed_in": "r²SCAN", "starting_structure": "a calculated one from the Materials Project"}, "values": {"host_band_gap_eV": 4.46, "stable_charges": null, "transition_levels": [{"charges": "+4/+3", "above_valence_band_eV": 3.47, "below_conduction_band_eV": 0.99}, {"charges": "+3/+2", "above_valence_band_eV": 3.58, "below_conduction_band_eV": 0.88}, {"charges": "+2/+1", "above_valence_band_eV": 3.64, "below_conduction_band_eV": 0.82}, {"charges": "+1/-1", "above_valence_band_eV": null, "below_conduction_band_eV": null}]}, "ground_state": {"method": "r²SCAN", "program": "our DFT code", "energy_above_hull_meV_per_atom": 0, "magnetic_order": "none"}, "notes_on_the_results": {"notes": ["VASP then ran HSE06 on seven of the defect's structures and on the perfect cell, with the atoms held. Those are the states that were stable in r²SCAN or might become so, with any other spin that lay lowest in PBEsol but that neither of the two could hold, and the hybrid hasn't tested any other charge. The valence-band top is the perfect cell's highest level, moved by r²SCAN's step from its k-point to the true top, and the gap of 4.5 eV is HSE06's by our DFT code. These values leave out spin–orbit coupling, which narrows the ground state's gap by 0.02 eV.", "The study in r²SCAN has these doubts. At a charge of −1, but for the move of the conduction-band bottom to HSE06's, electrons are bound hardly more deeply than in the perfect crystal, if at all, and may lie on the host. So that charge isn't counted. The closed shell at a charge of 0 came out unstable beside a stable open one, from whose structure it wasn't started. So a lower form or spin of it may have been missed, and its energy and levels aren't settled. Whether a charge more negative than 0 is stable isn't known, since that turns on an energy that this method can't give. The hybrid ran only on its structures, so a level beside a charge of 0 and −1 isn't settled here either.", "A carrier is widely spread in the hybrid. In so small a cell its exchange with itself and the size correction then make its level too deep, so that isn't settled.", "A charge of −2 isn't counted, since its last carriers may belong to the host, and stay near the defect only in so small a cell. But it may be a real state of the defect.", "As the Fermi level rises through the gap, the defect's charge seems to go from +4 to +3, then +2, then +1, then −1, then −2. (+4/+3) lies 3.47 eV above the valence-band top and 0.99 eV below the conduction-band bottom. (+3/+2) lies 3.58 eV above the valence-band top and 0.88 eV below the conduction-band bottom. (+2/+1) lies 3.64 eV above the valence-band top and 0.82 eV below the conduction-band bottom. (+1/−1) isn't settled, and came out 4.10 eV above the valence-band top and 0.36 eV below the conduction-band bottom. It takes more than one electron at once (negative U), and there the charge 0 lies 0.27 eV higher. (−1/−2) isn't settled, and came out 4.16 eV above the valence-band top and 0.30 eV below the conduction-band bottom.", "Counting from the valence-band top, the study from r²SCAN's energies, in the same gap, has (+4/+1) at 3.59 eV; (+1/−1) at 3.96 eV; (−1/−2) at 4.04 eV. Not all of that study's levels are settled.", "At a charge of +4, it has 6 O at 1.92 Å, where Mg had 6 O at 2.06 Å. At a charge of +3, with one unpaired electron and 71% of the atoms' spin on one W, it has 6 O at 1.91 to 1.99 Å, where Mg had 6 O at 2.06 Å. At a charge of +2, with two unpaired electrons and 69% of the atoms' spin on one W, it has 6 O at 1.97 to 2.02 Å, where Mg had 6 O at 2.06 Å. At a charge of +1, with three unpaired electrons and 62% of the atoms' spin on one W, it has 6 O at 2.01 Å, where Mg had 6 O at 2.06 Å. At a charge of −1, with one unpaired electron and 71% of the atoms' spin on one W, it has 6 O at 2.01 Å, where Mg had 6 O at 2.06 Å.", "At a charge of −1 a carrier has a wide orbital, which in so small a cell gains up to 0.18 eV too much by exchange with itself, so it may be bound that much less.", "Where W has a partly filled d or f shell, its levels are less sure, since its structures and spins come from semilocal functionals, and a hybrid too can misplace such a shell. That near the conduction-band bottom, and at so high a charge, (−1/−2) may not lie in the gap at all, given the error of the correction for the cell's size.", "The charges +3 and +2 are stable by 0.05 eV at most, which is within this method's error, so they may not all be stable. In such a compound of W, HSE06's gap may be too wide as well as too narrow, and the levels' depths err with it."]}, "run_times": {"this_property": ["Our DFT code, HSE06 single point with band energies (10 atoms, 4×4×4 k-mesh, bands at 5 k-points): 20 s on 16 vCPUs (AMD EPYC).", "Our DFT code, r²SCAN single point with band energies (10 atoms, 6×6×6 k-mesh, bands at 4 k-points): 6 s on 4 vCPUs (AMD EPYC).", "Our DFT code, r²SCAN DFPT Γ-point phonons, permittivity and Born charges with their ground state (10 atoms, 4×4×4 k-mesh, further k-points of its own for the field's response): 9 s on 16 vCPUs (AMD EPYC).", "pydefect, finite-size charge corrections, 31 runs: 2 to 5 s each on 4 vCPUs (AMD EPYC), summing to 77 s.", "Its runs, timed or not, include those on the perfect crystal, and the semilocal search for the defect's structures."]}}